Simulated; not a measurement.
{"formula": "Rb2SrZn2S4", "space_group": "C2/m", "property": "band gap", "method": {"name": "HSE06, without phonons or spin–orbit coupling, but for the values that name the coupling", "program": "dft", "known_error": "In our tests on 150 semiconductors to which it gave 1 to 4 eV, HSE06 missed the measured gap by 0.3 eV on average, and was up to about 1 eV too narrow in ionic ones."}, "notes": ["Coordinates of k are in the reciprocal axes of the conventional cell."], "values": {"band_gap_eV": 3.29, "gap_type": "indirect", "valence_top_at": "zone-boundary point k = (1, 0, −0.5)", "conduction_bottom_at": "Γ", "least_direct_gap_eV": 3.34, "least_direct_gap_at": "Γ", "band_gap_with_spin_orbit_eV": 3.29}, "structure": {"cell": {"a": 15.666, "b": 4.047, "c": 7.878, "beta": 110.77}, "sites": [["Rb", "4i", 0.1268, 0, 0.5431], ["Sr", "2a", 0, 0, 0], ["Zn", "4i", 0.3274, 0, 0.0293], ["S", "4i", 0.2086, 0, 0.1576], ["S", "4i", 0.4705, 0, 0.2397]], "relaxed_in": "r²SCAN+rVV10", "starting_structure": "a calculated one from the Alexandria database"}, "ground_state": {"method": "r²SCAN+rVV10", "program": "dft", "energy_above_hull_meV_per_atom": 22, "band_gap_eV": 2.63, "magnetic_order": "none"}, "notes_on_the_results": {"notes": ["Spin–orbit coupling doesn't change the gap in r²SCAN on this structure, and so is taken not to change HSE06's."]}, "run_times": {"this_property": ["HSE06 single point with band energies (9 atoms, 48 k-points, bands at 3 k-points): 9 s on 16 vCPUs (AMD EPYC).", "r²SCAN single point, 2 runs (9 atoms): 10 s (48 k-points) and 14 s (200 k-points) on 4 vCPUs (Intel Xeon).", "r²SCAN single point with band energies, 2 runs (9 atoms, 48 k-points): 15 s (bands at 21 k-points) and 17 s (bands at 92 k-points) on 4 vCPUs (Intel Xeon).", "r²SCAN+SOC single point with band energies (9 atoms, 48 k-points, with a search for the band edges over many further k-points): 16 s on 16 vCPUs (Intel Xeon).", "Together these used 10 vCPU-minutes.", "Of these, the runs added for a study of the band edges with spin–orbit coupling (methods run: r²SCAN, r²SCAN+SOC) used 8.0 vCPU-minutes.", "A calculation may also rest on runs that weren't added for it."]}}